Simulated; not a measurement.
{"formula": "BaTa2F11", "space_group": "Ibam", "property": "relaxed structure and formation energy", "method": {"name": "r²SCAN", "program": "dft", "known_error": "On oxides and halides in our tests, it missed measured formation enthalpies by 0.07 eV per atom and volumes by 1% on average. Its competing phases and elements may have used any of our builds. Put on one zero, their energies agreed within 0.13 meV per atom in nine of ten, but about one magnetic run in fifty ended in another state."}, "notes": ["A learned potential took the relaxation's first steps, and DFT finished it. No distortion of lower symmetry was looked for, except any that an order of spins or orbitals brings, so the crystal may be unstable against one.", "The values with spin–orbit coupling rest on a further run, with no atom moved and the spins started along c. All the others leave it out.", "The hull is built from a list of measured and predicted phases of these elements, in the same method. Most of those were relaxed by a learned potential and then loosely by DFT, which in a few left the potential's cell as it was.", "In our tests the cohesive energies of 22 transition metals missed by 0.4 eV per atom on average, and a compound carries its elements' errors in proportion.", "A label such as F1 counts that element's sites, in the structure's order.", "The formation energy is relative to bcc Ba, bcc Ta and F₂ molecules.", "Our list of phases has no other structure of this formula, so none was compared.", "Without a U, r²SCAN can turn an insulating oxide or halide with moments into a metal.", "r²SCAN can give a metal moments that are too large, or that the real one lacks, and can choose the wrong order."], "caution": "Some of these results are doubtful; see the notes after them.", "structure": {"cell": {"a": 7.677, "b": 10.112, "c": 12.161}, "sites": [["Ba", "4a", 0, 0, 0.25], ["Ta", "8j", 0.1288, 0.3211, 0], ["F", "4d", 0.5, 0, 0], ["F", "8j", 0.1387, 0.7165, 0], ["F", "16k", 0.0943, 0.197, 0.1199], ["F", "16k", 0.2472, 0.0765, 0.3897]], "relaxed_in": "r²SCAN", "before_relaxation": {"source": "a calculated one from the Alexandria database", "space_group": "Ibam", "cell": {"a": 7.776, "b": 10.24, "c": 12.22}, "sites": [["Ba", "4a", 0, 0, 0.25], ["Ta", "8j", 0.1287, 0.3214, 0], ["F", "4d", 0.5, 0, 0], ["F", "8j", 0.138, 0.7169, 0], ["F", "16k", 0.0954, 0.1975, 0.1205], ["F", "16k", 0.2484, 0.0769, 0.3885]]}}, "values": {"formation_energy_eV_per_atom": -3.584, "energy_above_hull_meV_per_atom": 81, "cohesive_energy_eV_per_atom": 5.56, "band_gap_eV": 0.0, "states_at_fermi_level_per_eV_per_atom": 0.07, "unenhanced_sommerfeld_coefficient_mJ_per_K2_per_mol_of_atoms": 0.16, "density_g_per_cm3": 4.98, "volume_Å3_per_atom": 16.86, "magnetic_order": "ferromagnetic", "kind_of_order_is_decided_in_this_method": false, "net_moment_μB_per_formula_unit": 1.0, "formation_energy_with_spin_orbit_eV_per_atom": -3.582, "band_gap_with_spin_orbit_eV": 0.0, "states_at_fermi_level_with_spin_orbit_per_eV_per_atom": 0.07, "dimensions_of_bonding": 3, "is_polar": false, "nearest_neighbours_Å": {"Ta–F": 1.94, "Ba–F": 2.64}, "neighbours": {"Ba": "8 F (4 at 2.64 and 4 at 2.66 Å) [distorted BaF₈ square antiprism]", "Ta": "7 F at 1.94 to 2.09 Å", "F1": "2 Ta at 2.06 Å (180° apart)", "F2": "2 Ta at 2.07 and 2.09 Å (160° apart)", "F3": "1 Ta at 1.94 Å and 1 Ba at 2.64 Å", "F4": "1 Ta at 1.94 Å and 1 Ba at 2.66 Å"}, "lowest_mixture_of_other_formulas": [{"formula": "BaTaF7", "space_group": "Pa-3", "share_of_atoms": 0.643, "formation_energy_eV_per_atom": -3.851, "structure_is_from": "the Materials Project"}, {"formula": "TaF5", "space_group": "C2/m", "share_of_atoms": 0.343, "formation_energy_eV_per_atom": -3.468, "structure_is_from": "the Materials Project"}, {"formula": "Ta", "space_group": "P-42_1m", "share_of_atoms": 0.014, "formation_energy_eV_per_atom": -0.01, "lies_below_the_elements_reference": true, "structure_is_from": "the Materials Project"}], "energy_above_that_mixture_meV_per_atom": 81}, "notes_on_the_results": {"notes": ["The states at the Fermi level are averaged over about 0.1 eV. Its bands overlap so little that this average may be what gives it most of them, so they and the Sommerfeld coefficient are only rough.", "Through its 8 F, Ba shares corners with 8 Ta. Through its 7 F, Ta shares corners with 4 Ba and 3 Ta.", "The magnetic order is undecided, since the lowest states are too close to rank with confidence.", "Any gap is under 0.05 eV, as the valence and conduction bands touch or nearly do. They are at most 0.01 eV apart.", "With spin–orbit coupling it has no gap, as the valence and conduction bands, of both spins together, touch. Without it there is none, as they touch."]}, "run_times": {"relaxation_and_ground_state": ["The learned potential PET-MAD, first guess at the structure, which DFT may not use (28 atoms): 15 s on 4 vCPUs (AMD EPYC).", "r²SCAN single point (28 atoms, 3×3×3 k-mesh, spin-polarised): 30 s on 4 vCPUs (AMD EPYC).", "r²SCAN single point, 12 runs: from 9 s (28 atoms, 72 k-points, light settings) to 55 s (56 atoms, 120 k-points, spin-polarised) on 16 vCPUs, summing to 4.0 min.", "r²SCAN relaxation (28 atoms, 75 k-points, spin-polarised, 6 steps): 25 s on 16 vCPUs (AMD EPYC).", "r²SCAN single point with band energies, 3 runs (28 atoms, 240 k-points, spin-polarised): from 37 s (bands at 11 k-points) to 91 s (bands at 103 k-points) on 16 vCPUs (AMD EPYC), summing to 2.8 min.", "r²SCAN single point with density of states (28 atoms, 45 k-points, 360-point k-mesh for the density of states, spin-polarised): 46 s on 16 vCPUs (AMD EPYC).", "r²SCAN+SOC single point with density of states (28 atoms, 45 k-points, 360-point k-mesh for the density of states): 8.2 min on 16 vCPUs (AMD EPYC).", "r²SCAN+SOC single point with band energies (28 atoms, 45 k-points, bands at 16 k-points): 40 s on 16 vCPUs (AMD EPYC).", "Together these used 4.6 vCPU-hours."]}}